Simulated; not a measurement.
{"material": "amorphous Ga₀.₉Ta₀.₁O₁.₆ on Ge", "family": "amorphous insulators on silicon, germanium and other cubic channels", "design": {"channel": "Ge", "host": "Ga", "guest": "Ta", "share": 0.1, "nitrogen": 0}, "what": "one periodic stack of amorphous Ga₀.₉Ta₀.₁O₁.₆ and Ge(001), with two interfaces", "formula": "Ga50Ta6Ge88O106", "method": "A stack is periodic, with two abrupt interfaces on Ge(001), and has no native oxide, interlayer, hydrogen or fixed charge. The insulator has just enough extra anions to take the electrons of the faces' cut bonds. The insulator was melted and quenched between the faces by the learned potential PET-MAD, with every mass set to 25 u, under restraints that keep the channel whole, its back bonds free of anions, the anions apart and the film unpolarised. Then r²SCAN relaxed it for up to about eight steps at one k-point, with the channel's inner planes held, and lined up the two sides by the potentials at their atoms. The insulator's edges are medians over 6 cells of the glass alone, which PET-MAD quenched and r²SCAN relaxed. They are from PBE0 with 1/ε∞ of exact exchange, in one snapshot of PET-MAD's zero-point and 300 K vibrations. The channel's edges are HSE06's at r²SCAN's lattice, with the valence edge raised as spin–orbit coupling raises r²SCAN's. The code is our DFT code, but for the channel's lattice and spin–orbit shift and the glass's ε∞, which are VASP's.", "check_against_measurements": {"summary": "This method failed its check, against internal photoemission from one group on 12 channels and photoemission from seven groups on silicon. Between channels, a change in the insulator's conduction edge over the channel's valence edge was 0.68 eV off (root mean square), where 0.5 was allowed and predicting no change gives 0.70. A change of insulator was 0.69 eV off for electrons, against 0.64, and 0.87 for holes, against 0.92. Without silica, both were about twice as far off as predicting no change. Against internal photoemission, the conduction edges of insulators other than silica lay 0.5 eV too low on silicon, on average, and 0.5 eV too high on germanium. Barriers for holes were 0.7 eV too high on average, and Al₂O₃'s and HfO₂'s on silicon 0.9 to 2.3 eV too high. Nine of the alloy channels weren't compared, SiGe among them. The channel's gap, which the barrier for electrons subtracts, is unchecked, as are the density, the permittivity and the bonds.", "properties": {}}, "caveats": ["The potential feels no long-range field, and it sets where the ions near the interface end up, and so the interface's dipole. Melting eight pairs again in r²SCAN moved their mean barriers by up to 0.7 eV, and the standard errors leave that out.", "A stack has a gap if r²SCAN gives it over 0.3 eV at its one k-point. The others are averaged in, and the mean is unsound if they are the majority.", "By our own rule, a cell is partly crystallised if its cations' strongest Bragg peak is over half a perfect crystal's. Glassy ones have 0.15 to 0.4 of it, and some lie between.", "The hybrid's gaps of these glasses can miss those of real films by about 2 eV either way. Silica's is 9.9 eV against a measured 8.9 (Afanas'ev and Stesmans, 2000)."], "this_stack": {"electron_barrier_ev": 0.711, "hole_barrier_ev": 3.667, "r2scan_gap_at_one_k_point_ev": 0.797}, "mean_of_all_stacks": {"electron_barrier_ev": 0.684, "hole_barrier_ev": 3.696, "percent_with_a_gap": 100.0}, "partly_crystallised": false, "strongest_bragg_peak_of_the_cations": 0.208, "mean_atom_of_the_channel_faces": {"bonds_to_insulator_anions": 2.0, "bonds_to_insulator_cations": 0.0, "bonds_along_the_face": 0.0, "share_with_under_four_bonds": 0.062}, "largest_force_left_ev_angstrom": 0.342, "quench_ps": 13.8, "structure_from_learned_potential": {"lattice_angstrom": [[11.361, 0.0, 0.0], [0.0, 11.361, 0.0], [0.0, 0.0, 33.731]], "sites_fractional": [["Ge", 0.9813, 0.0468, 0.4286], ["Ge", 0.2128, 0.2315, 0.431], ["Ge", 0.021, 0.5055, 0.4256], ["Ge", 0.2456, 0.6966, 0.4153], ["Ge", 0.5396, 0.016, 0.4283], ["Ge", 0.7235, 0.2472, 0.4205], ["Ge", 0.5326, 0.5256, 0.4424], ["Ge", 0.7541, 0.73, 0.4229], ["Ge", 0.1278, 0.3682, 0.3808], ["Ge", 0.3722, 0.1204, 0.3898], ["Ge", 0.1245, 0.8528, 0.386], ["Ge", 0.4014, 0.5976, 0.3794], ["Ge", 0.6073, 0.3911, 0.3825], ["Ge", 0.8678, 0.1376, 0.376], ["Ge", 0.6341, 0.8738, 0.3821], ["Ge", 0.8768, 0.6104, 0.38], ["Ge", 0.0014, 0.2542, 0.3364], ["Ge", 0.2474, 0.9986, 0.3431], ["Ge", 0.9957, 0.7456, 0.3388], ["Ge", 0.2538, 0.4962, 0.3377], ["Ge", 0.4932, 0.2489, 0.3414], ["Ge", 0.7511, 0.9983, 0.3372], ["Ge", 0.5017, 0.7503, 0.339], ["Ge", 0.7453, 0.4926, 0.3379], ["Ge", 0.125, 0.125, 0.2947], ["Ge", 0.375, 0.375, 0.2947], ["Ge", 0.125, 0.625, 0.2947], ["Ge", 0.375, 0.875, 0.2947], ["Ge", 0.625, 0.125, 0.2947], ["Ge", 0.875, 0.375, 0.2947], ["Ge", 0.625, 0.625, 0.2947], ["Ge", 0.875, 0.875, 0.2947], ["Ge", 0.0, 0.0, 0.2526], ["Ge", 0.25, 0.25, 0.2526], ["Ge", 0.0, 0.5, 0.2526], ["Ge", 0.25, 0.75, 0.2526], ["Ge", 0.5, 0.0, 0.2526], ["Ge", 0.75, 0.25, 0.2526], ["Ge", 0.5, 0.5, 0.2526], ["Ge", 0.75, 0.75, 0.2526], ["Ge", 0.125, 0.375, 0.2105], ["Ge", 0.375, 0.125, 0.2105], ["Ge", 0.125, 0.875, 0.2105], ["Ge", 0.375, 0.625, 0.2105], ["Ge", 0.625, 0.375, 0.2105], ["Ge", 0.875, 0.125, 0.2105], ["Ge", 0.625, 0.875, 0.2105], ["Ge", 0.875, 0.625, 0.2105], ["Ge", 0.0, 0.25, 0.1684], ["Ge", 0.25, 0.0, 0.1684], ["Ge", 0.0, 0.75, 0.1684], ["Ge", 0.25, 0.5, 0.1684], ["Ge", 0.5, 0.25, 0.1684], ["Ge", 0.75, 0.0, 0.1684], ["Ge", 0.5, 0.75, 0.1684], ["Ge", 0.75, 0.5, 0.1684], ["Ge", 0.125, 0.125, 0.1263], ["Ge", 0.375, 0.375, 0.1263], ["Ge", 0.125, 0.625, 0.1263], ["Ge", 0.375, 0.875, 0.1263], ["Ge", 0.625, 0.125, 0.1263], ["Ge", 0.875, 0.375, 0.1263], ["Ge", 0.625, 0.625, 0.1263], ["Ge", 0.875, 0.875, 0.1263], ["Ge", 0.9981, 0.005, 0.0868], ["Ge", 0.2512, 0.2526, 0.0867], ["Ge", 0.9993, 0.5017, 0.0829], ["Ge", 0.2519, 0.749, 0.0847], ["Ge", 0.5003, 0.0038, 0.0831], ["Ge", 0.7477, 0.2581, 0.0815], ["Ge", 0.5045, 0.4995, 0.0823], ["Ge", 0.7479, 0.7545, 0.0831], ["Ge", 0.1314, 0.3739, 0.0448], ["Ge", 0.3859, 0.146, 0.0447], ["Ge", 0.1342, 0.8895, 0.0487], ["Ge", 0.3734, 0.6242, 0.0425], ["Ge", 0.6361, 0.3902, 0.0349], ["Ge", 0.8907, 0.1405, 0.0442], ["Ge", 0.6191, 0.8782, 0.0392], ["Ge", 0.886, 0.6406, 0.0417], ["Ge", 0.0451, 0.2299, 0.9998], ["Ge", 0.2505, 0.0241, 0.0094], ["Ge", 0.007, 0.7873, 0.0036], ["Ge", 0.2601, 0.4857, 0.0017], ["Ge", 0.4801, 0.2857, 0.9969], ["Ge", 0.7775, 0.9978, 0.008], ["Ge", 0.5024, 0.734, 0.9977], ["Ge", 0.7482, 0.5514, 0.9951], ["Ga", 0.3397, 0.0705, 0.6523], ["O", 0.8537, 0.7508, 0.4657], ["O", 0.9342, 0.7234, 0.534], ["O", 0.7775, 0.3078, 0.4639], ["O", 0.2587, 0.8772, 0.894], ["O", 0.3761, 0.0781, 0.7066], ["Ga", 0.86, 0.3691, 0.5039], ["O", 0.6307, 0.6286, 0.8917], ["Ga", 0.2708, 0.6875, 0.5031], ["O", 0.4405, 0.0802, 0.6112], ["O", 0.7736, 0.5055, 0.5216], ["Ga", 0.6148, 0.8437, 0.7909], ["Ga", 0.4685, 0.1792, 0.9042], ["O", 0.0836, 0.8649, 0.5955], ["O", 0.0147, 0.3036, 0.9568], ["O", 0.9745, 0.5431, 0.673], ["O", 0.5215, 0.8798, 0.8982], ["Ga", 0.2199, 0.4881, 0.5794], ["O", 0.8237, 0.3273, 0.5634], ["Ga", 0.9287, 0.125, 0.6423], ["Ga", 0.1324, 0.8761, 0.6479], ["Ga", 0.1137, 0.5924, 0.6519], ["Ga", 0.1059, 0.2451, 0.8323], ["Ga", 0.6792, 0.3872, 0.784], ["Ga", 0.4707, 0.596, 0.6262], ["Ga", 0.0824, 0.0007, 0.564], ["O", 0.0153, 0.937, 0.9057], ["Ga", 0.9308, 0.2392, 0.7494], ["Ta", 0.1438, 0.4657, 0.7693], ["O", 0.55, 0.9452, 0.474], ["O", 0.738, 0.8704, 0.7551], ["O", 0.7307, 0.0986, 0.5378], ["Ga", 0.1641, 0.5243, 0.9114], ["O", 0.5996, 0.4896, 0.7472], ["O", 0.3688, 0.3869, 0.9831], ["Ga", 0.9857, 0.0516, 0.8659], ["O", 0.0718, 0.5617, 0.8076], ["O", 0.8162, 0.525, 0.6071], ["O", 0.1039, 0.6655, 0.8866], ["Ta", 0.8813, 0.4369, 0.6464], ["O", 0.1688, 0.028, 0.7403], ["O", 0.1914, 0.1407, 0.6455], ["O", 0.1424, 0.7835, 0.5167], ["Ga", 0.5924, 0.0226, 0.5188], ["O", 0.0404, 0.8958, 0.4345], ["Ga", 0.6611, 0.9485, 0.8809], ["O", 0.3124, 0.8436, 0.7304], ["Ga", 0.9935, 0.829, 0.4903], ["O", 0.6508, 0.088, 0.7074], ["Ga", 0.9943, 0.5862, 0.8542], ["O", 0.86, 0.0373, 0.4607], ["O", 0.8287, 0.5758, 0.9507], ["O", 0.2312, 0.0502, 0.5536], ["O", 0.1346, 0.6066, 0.4411], ["O", 0.4647, 0.7529, 0.6107], ["O", 0.2951, 0.9137, 0.6511], ["O", 0.1991, 0.2613, 0.7083], ["O", 0.5304, 0.2929, 0.7196], ["O", 0.6108, 0.1061, 0.8899], ["O", 0.1015, 0.1302, 0.4474], ["O", 0.5294, 0.2285, 0.9516], ["O", 0.3751, 0.4957, 0.5972], ["Ga", 0.9426, 0.3308, 0.9093], ["Ga", 0.2762, 0.6924, 0.7147], ["Ga", 0.3822, 0.9198, 0.9285], ["O", 0.2388, 0.9312, 0.8025], ["O", 0.3488, 0.9412, 0.9808], ["Ta", 0.3698, 0.252, 0.7209], ["Ga", 0.4574, 0.3574, 0.6138], ["O", 0.3239, 0.4006, 0.7494], ["Ga", 0.3436, 0.3998, 0.8493], ["O", 0.3793, 0.2809, 0.6605], ["O", 0.3355, 0.281, 0.5823], ["O", 0.433, 0.7463, 0.9505], ["Ga", 0.424, 0.6532, 0.8183], ["O", 0.781, 0.3143, 0.7499], ["O", 0.1743, 0.5447, 0.9646], ["O", 0.1527, 0.0881, 0.847], ["O", 0.6069, 0.3305, 0.5885], ["O", 0.9909, 0.2212, 0.8703], ["Ga", 0.4264, 0.8168, 0.6592], ["O", 0.3179, 0.7503, 0.4567], ["Ta", 0.3696, 0.1313, 0.5642], ["Ga", 0.988, 0.2738, 0.5708], ["O", 0.4825, 0.1422, 0.5256], ["Ga", 0.1426, 0.412, 0.5026], ["O", 0.9764, 0.3085, 0.6283], ["O", 0.9817, 0.9674, 0.5226], ["O", 0.8264, 0.1096, 0.7707], ["O", 0.9603, 0.2328, 0.516], ["O", 0.6564, 0.6302, 0.4475], ["O", 0.1255, 0.6196, 0.5965], ["O", 0.1491, 0.7344, 0.6747], ["Ga", 0.8241, 0.9654, 0.7914], ["O", 0.0218, 0.4585, 0.8889], ["O", 0.2379, 0.3149, 0.4744], ["O", 0.788, 0.3131, 0.9194], ["O", 0.7563, 0.8374, 0.9147], ["O", 0.4083, 0.7089, 0.5299], ["O", 0.1408, 0.1119, 0.9851], ["O", 0.4309, 0.2621, 0.8578], ["O", 0.2068, 0.3625, 0.8178], ["Ga", 0.7753, 0.6754, 0.9131], ["Ga", 0.2126, 0.3014, 0.6527], ["Ga", 0.7996, 0.6624, 0.5105], ["O", 0.0882, 0.7711, 0.9612], ["O", 0.7354, 0.46, 0.826], ["Ga", 0.6903, 0.1749, 0.748], ["O", 0.1844, 0.449, 0.6382], ["O", 0.6242, 0.1424, 0.441], ["O", 0.6758, 0.7437, 0.5276], ["Ga", 0.8767, 0.0931, 0.5104], ["O", 0.4286, 0.0189, 0.8248], ["O", 0.1743, 0.5746, 0.7296], ["Ga", 0.7233, 0.2065, 0.5822], ["O", 0.9961, 0.4504, 0.4772], ["O", 0.0181, 0.3844, 0.7533], ["Ga", 0.2922, 0.9976, 0.8554], ["O", 0.7025, 0.9245, 0.8288], ["O", 0.5415, 0.9198, 0.5576], ["O", 0.846, 0.6515, 0.8621], ["O", 0.5123, 0.9295, 0.7604], ["O", 0.1105, 0.3759, 0.5568], ["Ga", 0.6988, 0.4735, 0.572], ["O", 0.6091, 0.2336, 0.7941], ["O", 0.999, 0.1176, 0.5897], ["O", 0.4475, 0.485, 0.818], ["O", 0.5278, 0.4664, 0.6538], ["O", 0.3651, 0.1669, 0.7719], ["O", 0.5874, 0.7002, 0.8132], ["O", 0.6262, 0.6452, 0.9839], ["O", 0.354, 0.0699, 0.9052], ["O", 0.029, 0.9907, 0.6664], ["Ga", 0.7394, 0.1672, 0.9155], ["O", 0.5691, 0.8427, 0.6794], ["Ga", 0.1008, 0.0244, 0.7904], ["O", 0.7763, 0.145, 0.6283], ["Ga", 0.6291, 0.9366, 0.7146], ["Ga", 0.6954, 0.6029, 0.8404], ["O", 0.7657, 0.0564, 0.9589], ["O", 0.3873, 0.663, 0.6762], ["O", 0.2243, 0.541, 0.5237], ["Ga", 0.474, 0.1705, 0.8141], ["O", 0.2911, 0.4437, 0.8963], ["O", 0.8291, 0.0489, 0.8878], ["Ga", 0.4442, 0.5003, 0.7612], ["Ga", 0.1205, 0.8105, 0.9099], ["Ga", 0.4969, 0.716, 0.9003], ["O", 0.9694, 0.9588, 0.8175], ["O", 0.044, 0.1812, 0.7867], ["Ta", 0.5385, 0.7547, 0.5568], ["Ga", 0.8701, 0.9419, 0.9312], ["O", 0.76, 0.3949, 0.6791], ["O", 0.9634, 0.183, 0.6985], ["O", 0.3787, 0.6843, 0.8668], ["Ta", 0.343, 0.9769, 0.7585], ["O", 0.8902, 0.8931, 0.9866], ["Ga", 0.6117, 0.4156, 0.6956], ["Ga", 0.0685, 0.7311, 0.5632], ["O", 0.5917, 0.5948, 0.5833], ["O", 0.3765, 0.6472, 0.7665], ["Ga", 0.1102, 0.1095, 0.6969]]}, "structure_after_r2scan": {"lattice_angstrom": [[11.361, 0.0, 0.0], [0.0, 11.361, 0.0], [0.0, 0.0, 33.731]], "sites_fractional": [["Ge", 0.9728, 0.0467, 0.4275], ["Ge", 0.2116, 0.2269, 0.427], ["Ge", 0.0217, 0.5034, 0.421], ["Ge", 0.241, 0.7039, 0.4145], ["Ge", 0.5468, 0.0217, 0.4264], ["Ge", 0.7268, 0.2473, 0.4107], ["Ge", 0.5252, 0.5164, 0.4351], ["Ge", 0.748, 0.7244, 0.4184], ["Ge", 0.1282, 0.3656, 0.3785], ["Ge", 0.3724, 0.1168, 0.3895], ["Ge", 0.1184, 0.855, 0.3857], ["Ge", 0.3949, 0.6048, 0.3784], ["Ge", 0.6034, 0.3875, 0.3776], ["Ge", 0.8696, 0.1311, 0.3722], ["Ge", 0.6317, 0.8756, 0.3808], ["Ge", 0.8774, 0.6108, 0.3775], ["Ge", 0.0015, 0.253, 0.3344], ["Ge", 0.245, 0.9971, 0.3425], ["Ge", 0.9967, 0.7465, 0.3375], ["Ge", 0.2534, 0.4973, 0.3366], ["Ge", 0.4898, 0.2449, 0.339], ["Ge", 0.7492, 0.995, 0.3352], ["Ge", 0.5003, 0.7503, 0.3377], ["Ge", 0.7446, 0.4923, 0.3361], ["Ge", 0.125, 0.125, 0.2947], ["Ge", 0.375, 0.375, 0.2947], ["Ge", 0.125, 0.625, 0.2947], ["Ge", 0.375, 0.875, 0.2947], ["Ge", 0.625, 0.125, 0.2947], ["Ge", 0.875, 0.375, 0.2947], ["Ge", 0.625, 0.625, 0.2947], ["Ge", 0.875, 0.875, 0.2947], ["Ge", 0.0, 0.0, 0.2526], ["Ge", 0.25, 0.25, 0.2526], ["Ge", 0.0, 0.5, 0.2526], ["Ge", 0.25, 0.75, 0.2526], ["Ge", 0.5, 0.0, 0.2526], ["Ge", 0.75, 0.25, 0.2526], ["Ge", 0.5, 0.5, 0.2526], ["Ge", 0.75, 0.75, 0.2526], ["Ge", 0.125, 0.375, 0.2105], ["Ge", 0.375, 0.125, 0.2105], ["Ge", 0.125, 0.875, 0.2105], ["Ge", 0.375, 0.625, 0.2105], ["Ge", 0.625, 0.375, 0.2105], ["Ge", 0.875, 0.125, 0.2105], ["Ge", 0.625, 0.875, 0.2105], ["Ge", 0.875, 0.625, 0.2105], ["Ge", 0.0, 0.25, 0.1684], ["Ge", 0.25, 0.0, 0.1684], ["Ge", 0.0, 0.75, 0.1684], ["Ge", 0.25, 0.5, 0.1684], ["Ge", 0.5, 0.25, 0.1684], ["Ge", 0.75, 0.0, 0.1684], ["Ge", 0.5, 0.75, 0.1684], ["Ge", 0.75, 0.5, 0.1684], ["Ge", 0.125, 0.125, 0.1263], ["Ge", 0.375, 0.375, 0.1263], ["Ge", 0.125, 0.625, 0.1263], ["Ge", 0.375, 0.875, 0.1263], ["Ge", 0.625, 0.125, 0.1263], ["Ge", 0.875, 0.375, 0.1263], ["Ge", 0.625, 0.625, 0.1263], ["Ge", 0.875, 0.875, 0.1263], ["Ge", 0.9987, 0.0028, 0.0858], ["Ge", 0.2501, 0.2532, 0.0858], ["Ge", 0.9986, 0.5004, 0.0827], ["Ge", 0.251, 0.7484, 0.084], ["Ge", 0.4984, 0.0035, 0.083], ["Ge", 0.7482, 0.2566, 0.0813], ["Ge", 0.5029, 0.4984, 0.0817], ["Ge", 0.7455, 0.7537, 0.0831], ["Ge", 0.1266, 0.3704, 0.0424], ["Ge", 0.3801, 0.1407, 0.0429], ["Ge", 0.1293, 0.883, 0.0454], ["Ge", 0.3692, 0.6194, 0.0407], ["Ge", 0.6299, 0.3832, 0.0334], ["Ge", 0.8865, 0.1352, 0.0424], ["Ge", 0.6124, 0.8735, 0.0385], ["Ge", 0.8778, 0.6348, 0.0409], ["Ge", 0.0394, 0.2236, 0.9977], ["Ge", 0.2434, 0.0213, 0.0068], ["Ge", 0.9934, 0.7801, 0.0022], ["Ge", 0.2588, 0.479, 0.9991], ["Ge", 0.4742, 0.279, 0.9941], ["Ge", 0.7679, 0.9926, 0.0081], ["Ge", 0.4998, 0.7269, 0.9959], ["Ge", 0.7391, 0.5444, 0.9943], ["Ga", 0.3147, 0.0593, 0.6478], ["O", 0.8378, 0.7364, 0.4643], ["O", 0.8971, 0.718, 0.5351], ["O", 0.7988, 0.337, 0.4451], ["O", 0.2406, 0.8599, 0.8919], ["O", 0.3476, 0.0587, 0.7028], ["Ga", 0.8607, 0.3685, 0.4922], ["O", 0.6136, 0.6136, 0.8895], ["Ga", 0.2505, 0.68, 0.5025], ["O", 0.41, 0.0557, 0.6042], ["O", 0.7708, 0.4787, 0.5206], ["Ga", 0.5928, 0.8276, 0.7901], ["Ga", 0.4503, 0.1655, 0.9017], ["O", 0.0633, 0.847, 0.5923], ["O", 0.0089, 0.2969, 0.9542], ["O", 0.9537, 0.5135, 0.6669], ["O", 0.5029, 0.8653, 0.8922], ["Ga", 0.2048, 0.4738, 0.578], ["O", 0.8161, 0.3141, 0.5827], ["Ga", 0.9051, 0.083, 0.6418], ["Ga", 0.1149, 0.854, 0.6449], ["Ga", 0.0933, 0.5705, 0.6495], ["Ga", 0.0828, 0.229, 0.8299], ["Ga", 0.6573, 0.3708, 0.7809], ["Ga", 0.45, 0.5773, 0.6258], ["Ga", 0.0573, 0.9844, 0.5625], ["O", 0.9962, 0.9218, 0.9025], ["Ga", 0.9064, 0.2208, 0.7459], ["Ta", 0.1175, 0.4471, 0.7664], ["O", 0.5719, 0.9425, 0.4702], ["O", 0.7153, 0.854, 0.7535], ["O", 0.712, 0.0973, 0.538], ["Ga", 0.1462, 0.51, 0.9101], ["O", 0.5769, 0.4683, 0.7429], ["O", 0.3656, 0.381, 0.9784], ["Ga", 0.9612, 0.0371, 0.8644], ["O", 0.0428, 0.5391, 0.8049], ["O", 0.797, 0.5249, 0.6052], ["O", 0.0914, 0.65, 0.8823], ["Ta", 0.8597, 0.4123, 0.6381], ["O", 0.1439, 0.0101, 0.7385], ["O", 0.162, 0.1192, 0.6419], ["O", 0.1088, 0.7594, 0.5137], ["Ga", 0.5825, 0.0048, 0.5195], ["O", 0.0208, 0.8929, 0.4327], ["Ga", 0.6471, 0.9358, 0.8799], ["O", 0.2904, 0.8285, 0.7263], ["Ga", 0.9687, 0.8175, 0.4886], ["O", 0.6225, 0.068, 0.7048], ["Ga", 0.9755, 0.5703, 0.8533], ["O", 0.8487, 0.0532, 0.4584], ["O", 0.8151, 0.5545, 0.9483], ["O", 0.1993, 0.0414, 0.5478], ["O", 0.1327, 0.6045, 0.4369], ["O", 0.4522, 0.7331, 0.61], ["O", 0.2745, 0.8972, 0.6459], ["O", 0.1715, 0.243, 0.7039], ["O", 0.5055, 0.2725, 0.7134], ["O", 0.5919, 0.0926, 0.8872], ["O", 0.0975, 0.1278, 0.4431], ["O", 0.5192, 0.2187, 0.9477], ["O", 0.3617, 0.481, 0.5927], ["Ga", 0.926, 0.3155, 0.9087], ["Ga", 0.2556, 0.675, 0.7135], ["Ga", 0.3675, 0.9053, 0.9257], ["O", 0.2149, 0.9118, 0.7994], ["O", 0.3383, 0.9376, 0.977], ["Ta", 0.3446, 0.2342, 0.7148], ["Ga", 0.4331, 0.3381, 0.6115], ["O", 0.3006, 0.3838, 0.743], ["Ga", 0.3212, 0.381, 0.8459], ["O", 0.351, 0.2505, 0.6545], ["O", 0.3227, 0.2684, 0.5745], ["O", 0.4245, 0.7391, 0.9488], ["Ga", 0.4092, 0.6317, 0.8158], ["O", 0.7553, 0.298, 0.7446], ["O", 0.177, 0.5431, 0.9613], ["O", 0.1322, 0.072, 0.8432], ["O", 0.5881, 0.3107, 0.5863], ["O", 0.9697, 0.2057, 0.8682], ["Ga", 0.4043, 0.8006, 0.6574], ["O", 0.3076, 0.748, 0.4583], ["Ta", 0.3421, 0.1151, 0.5586], ["Ga", 0.9759, 0.2615, 0.5712], ["O", 0.456, 0.1062, 0.5202], ["Ga", 0.141, 0.4011, 0.5001], ["O", 0.9956, 0.3, 0.6278], ["O", 0.9582, 0.9575, 0.5195], ["O", 0.8015, 0.0925, 0.7662], ["O", 0.922, 0.2353, 0.5173], ["O", 0.6535, 0.6146, 0.4371], ["O", 0.0976, 0.5978, 0.5932], ["O", 0.1284, 0.7134, 0.6713], ["Ga", 0.8003, 0.9512, 0.7895], ["O", 0.0038, 0.4434, 0.8873], ["O", 0.2359, 0.3067, 0.4712], ["O", 0.7713, 0.2972, 0.9174], ["O", 0.7403, 0.8217, 0.9129], ["O", 0.3764, 0.717, 0.5336], ["O", 0.1357, 0.1082, 0.9812], ["O", 0.4095, 0.2446, 0.8543], ["O", 0.1858, 0.3428, 0.813], ["Ga", 0.7556, 0.6592, 0.9135], ["Ga", 0.1549, 0.2857, 0.6496], ["Ga", 0.778, 0.642, 0.5082], ["O", 0.043, 0.7466, 0.9552], ["O", 0.7171, 0.4466, 0.8214], ["Ga", 0.6643, 0.158, 0.7444], ["O", 0.1843, 0.4391, 0.6375], ["O", 0.6264, 0.1536, 0.4362], ["O", 0.6311, 0.6903, 0.5159], ["Ga", 0.8549, 0.0859, 0.5106], ["O", 0.4011, 0.003, 0.8195], ["O", 0.1497, 0.5602, 0.7283], ["Ga", 0.7053, 0.1892, 0.5866], ["O", 0.9999, 0.4461, 0.4729], ["O", 0.9946, 0.3666, 0.7475], ["Ga", 0.2706, 0.9807, 0.8533], ["O", 0.6805, 0.9115, 0.8268], ["O", 0.5626, 0.8899, 0.5564], ["O", 0.828, 0.6357, 0.8611], ["O", 0.4884, 0.9078, 0.7582], ["O", 0.0989, 0.3597, 0.553], ["Ga", 0.6842, 0.4553, 0.5717], ["O", 0.5841, 0.2192, 0.7898], ["O", 0.9702, 0.1008, 0.5871], ["O", 0.4244, 0.4634, 0.8134], ["O", 0.5039, 0.4444, 0.6519], ["O", 0.3444, 0.1496, 0.7668], ["O", 0.5716, 0.6794, 0.8097], ["O", 0.623, 0.6424, 0.9785], ["O", 0.3377, 0.0539, 0.9008], ["O", 0.0066, 0.9637, 0.6639], ["Ga", 0.7133, 0.1542, 0.9173], ["O", 0.5476, 0.8262, 0.6769], ["Ga", 0.0783, 0.0086, 0.789], ["O", 0.7546, 0.1045, 0.6287], ["Ga", 0.6063, 0.9163, 0.7136], ["Ga", 0.6805, 0.5871, 0.8394], ["O", 0.7451, 0.0427, 0.958], ["O", 0.3643, 0.6458, 0.6737], ["O", 0.2159, 0.5298, 0.5221], ["Ga", 0.4494, 0.155, 0.8102], ["O", 0.2647, 0.4215, 0.8921], ["O", 0.8064, 0.0334, 0.8871], ["Ga", 0.421, 0.4807, 0.7568], ["Ga", 0.1008, 0.7941, 0.9077], ["Ga", 0.4802, 0.7019, 0.8984], ["O", 0.9447, 0.9465, 0.8153], ["O", 0.0184, 0.166, 0.7841], ["Ta", 0.5224, 0.73, 0.5551], ["Ga", 0.853, 0.9269, 0.9305], ["O", 0.7379, 0.3667, 0.6704], ["O", 0.94, 0.1582, 0.6951], ["O", 0.3646, 0.6631, 0.8643], ["Ta", 0.3203, 0.9605, 0.7565], ["O", 0.8782, 0.8887, 0.9855], ["Ga", 0.5957, 0.3933, 0.6922], ["Ga", 0.0365, 0.7112, 0.5615], ["O", 0.5746, 0.5737, 0.5809], ["O", 0.3582, 0.6295, 0.7636], ["Ga", 0.0888, 0.0882, 0.6946]]}, "definitions": "The barrier for holes is the channel's valence edge less the insulator's, and that for electrons is the insulator's conduction edge less the channel's. By our own rule, the glass's valence edge passes over one filled level for every 20 anions, which in oxides usually puts it 0.2 to 0.7 eV under the highest, and with nitrogen can put it further. Its conduction edge passes over up to as many empty levels that are spread over fewer than ten atoms.", "run_times": ["r²SCAN and HSE06 on the channel's crystal in our DFT code (8 atoms): 44 s on 16 vCPUs (Intel Xeon).", "melt, quench and vibrations of the glass with PET-MAD, 6 runs (120 atoms): 2,611 to 5,065 s each on 4 vCPUs (AMD EPYC).", "r²SCAN relaxation of the glass in our DFT code, 6 runs (120 atoms): 136 to 478 s each on 16 vCPUs (AMD EPYC, Intel Xeon).", "levels of the glass in our DFT code, once with HSE06 and twice with dielectric-dependent PBE0, 6 runs (120 atoms): 366 to 683 s each on 16 vCPUs (AMD EPYC).", "melt and quench of the insulator on the channel with PET-MAD, 10 runs (250 atoms): 560 to 2,364 s each on 16 vCPUs (AMD EPYC, Intel Xeon).", "r²SCAN relaxation of the stack in our DFT code, 10 runs (250 atoms): 265 to 621 s each on 16 vCPUs (AMD EPYC, Intel Xeon)."]}